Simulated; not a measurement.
{"series": "Atoms on a site of B, beside S on a site of N, in monolayer h-BN", "what_changes": "what is put in", "about": "These values are gathered from the members' own records, and the series may have further members that aren't given here. A pair of members is compared in the methods that have both. The methods disagree on it if two put it in opposite orders, each by more than any stated margin, and it's otherwise too close to tell if one is within that margin. Signs are counted likewise. A percentage is null where the mean size is within the margin. Agreement between methods doesn't show that they're right.", "quantities": [{"quantity": "the neutral defect's formation energy, with every element from its own phase, in eV", "methods_and_checks": ["Plane-wave DFT, of single defects or pairs in free-standing monolayers, in cells of 72 to 252 sites at Γ, with no spin–orbit coupling. Each charge's lowest shape and spin was searched for, and charged cells are corrected to a lone defect. HSE06, r²SCAN+rVV10 and rev-vdW-DF2 are relaxed on their own lattices. The screened hybrid, whose exact exchange follows the sheet's screening, is a single point on HSE06's structure. X_Y is X on a site of Y, v a vacancy, ad an adatom and i an interstitial. The levels missed their lab check, by about 15% of the gap against 12 that were measured on substrates, and ordered those no better than chance. HSE06's type of doping was right in 24 of 26 cases. No formation energy was checked against a measurement."], "members": [{"member": "C_B–S_N", "HSE06": 7.61, "r²SCAN+rVV10": 7.71, "rev-vdW-DF2": 7.43}, {"member": "O_B–S_N", "note": "At the charge 0 the same atoms were 4.4 eV lower as another defect, in HSE06, which isn't counted. The defect bends or strains the whole cell, so its energies depend on the cell's size, and a substrate would change them. In HSE06 at the charges +1 and -1 the O is bonded only to the S, so the pair's name fits poorly there.", "HSE06": 7.09, "r²SCAN+rVV10": 7.07, "rev-vdW-DF2": 6.7}, {"member": "Sn_B–S_N", "note": "The defect bends or strains the whole cell, so its energies depend on the cell's size, and a substrate would change them.", "HSE06": 6.31, "r²SCAN+rVV10": 6.25, "rev-vdW-DF2": 5.96}], "agreement": {"margin": 0.1, "all methods": {"on_each_member's_sign": {"agree": 3, "disagree": 0}, "on_each_pair's_order": {"agree": 3, "disagree": 0}}, "r²SCAN+rVV10 against HSE06": {"on_each_member's_sign": {"agree": 3, "disagree": 0}, "on_each_pair's_order": {"agree": 3, "disagree": 0}, "mean_difference": 0.00667, "mean_absolute_difference_as_percent_of_the_mean_size": 0.9, "mean_absolute_difference_in_changes_between_members_as_percent_of_their_mean_size": 12.3}, "rev-vdW-DF2 against HSE06": {"on_each_member's_sign": {"agree": 3, "disagree": 0}, "on_each_pair's_order": {"agree": 3, "disagree": 0}, "mean_difference": -0.307, "mean_absolute_difference_as_percent_of_the_mean_size": 4.4, "mean_absolute_difference_in_changes_between_members_as_percent_of_their_mean_size": 16.2}}}, {"quantity": "the (+1/0) level, in eV above the middle of each method's own gap", "methods_and_checks": ["Plane-wave DFT, of single defects or pairs in free-standing monolayers, in cells of 72 to 252 sites at Γ, with no spin–orbit coupling. Each charge's lowest shape and spin was searched for, and charged cells are corrected to a lone defect. HSE06, r²SCAN+rVV10 and rev-vdW-DF2 are relaxed on their own lattices. The screened hybrid, whose exact exchange follows the sheet's screening, is a single point on HSE06's structure. X_Y is X on a site of Y, v a vacancy, ad an adatom and i an interstitial. The levels missed their lab check, by about 15% of the gap against 12 that were measured on substrates, and ordered those no better than chance. HSE06's type of doping was right in 24 of 26 cases. No formation energy was checked against a measurement."], "members": [{"member": "C_B–S_N", "note": "HSE06's gap is 5.67 eV.", "HSE06": -0.74, "screened hybrid": -0.51, "r²SCAN+rVV10": -1.06, "rev-vdW-DF2": -0.94}, {"member": "O_B–S_N", "note": "HSE06's gap is 5.67 eV. At the charge +1 the same atoms were 4.7 eV lower as another defect, in r²SCAN+rVV10's rough search, which isn't counted. At the charge 0 the same atoms were 4.4 eV lower as another defect, in HSE06, which isn't counted. In HSE06 at the charges +1 and -1 the O is bonded only to the S, so the pair's name fits poorly there.", "HSE06": -2.85, "screened hybrid": -2.54, "r²SCAN+rVV10": -2.91, "rev-vdW-DF2": -2.86}, {"member": "Sn_B–S_N", "note": "HSE06's gap is 5.67 eV. At the charge +1, r²SCAN+rVV10 has another shape or spin than HSE06, and rev-vdW-DF2 starts from that.", "HSE06": -3.07, "screened hybrid": -2.96, "r²SCAN+rVV10": -3.13, "rev-vdW-DF2": -2.73}], "agreement": {"margin": 0.1, "all methods": {"on_each_member's_sign": {"agree": 3, "disagree": 0}, "on_each_pair's_order": {"agree": 2, "disagree": 1}}, "screened hybrid against HSE06": {"on_each_member's_sign": {"agree": 3, "disagree": 0}, "on_each_pair's_order": {"agree": 3, "disagree": 0}, "mean_difference": 0.217, "mean_absolute_difference_as_percent_of_the_mean_size": 9.8, "mean_absolute_difference_in_changes_between_members_as_percent_of_their_mean_size": 8.6}, "r²SCAN+rVV10 against HSE06": {"on_each_member's_sign": {"agree": 3, "disagree": 0}, "on_each_pair's_order": {"agree": 3, "disagree": 0}, "mean_difference": -0.147, "mean_absolute_difference_as_percent_of_the_mean_size": 6.6, "mean_absolute_difference_in_changes_between_members_as_percent_of_their_mean_size": 11.2}, "rev-vdW-DF2 against HSE06": {"on_each_member's_sign": {"agree": 3, "disagree": 0}, "on_each_pair's_order": {"agree": 2, "disagree": 1}, "mean_difference": 0.0433, "mean_absolute_difference_as_percent_of_the_mean_size": 8.3, "mean_absolute_difference_in_changes_between_members_as_percent_of_their_mean_size": 23.2}}}, {"quantity": "the (0/-1) level, in eV above the middle of each method's own gap", "methods_and_checks": ["Plane-wave DFT, of single defects or pairs in free-standing monolayers, in cells of 72 to 252 sites at Γ, with no spin–orbit coupling. Each charge's lowest shape and spin was searched for, and charged cells are corrected to a lone defect. HSE06, r²SCAN+rVV10 and rev-vdW-DF2 are relaxed on their own lattices. The screened hybrid, whose exact exchange follows the sheet's screening, is a single point on HSE06's structure. X_Y is X on a site of Y, v a vacancy, ad an adatom and i an interstitial. The levels missed their lab check, by about 15% of the gap against 12 that were measured on substrates, and ordered those no better than chance. HSE06's type of doping was right in 24 of 26 cases. No formation energy was checked against a measurement."], "members": [{"member": "C_B–S_N", "note": "HSE06's gap is 5.67 eV. In rev-vdW-DF2 electrons reach far into the cell's vacuum, so that state may not be bound.", "HSE06": 2.75, "screened hybrid": 2.93, "r²SCAN+rVV10": 2.31, "rev-vdW-DF2": 2.44}, {"member": "O_B–S_N", "note": "HSE06's gap is 5.67 eV. At the charge 0 the same atoms were 4.4 eV lower as another defect, in HSE06, which isn't counted. At the charge -1 the same atoms were 3.7 eV lower as another defect, in r²SCAN+rVV10's rough search, which isn't counted. In HSE06 at the charges +1 and -1 the O is bonded only to the S, so the pair's name fits poorly there.", "HSE06": 2.42, "screened hybrid": 2.54, "r²SCAN+rVV10": 1.77, "rev-vdW-DF2": 1.96}, {"member": "Sn_B–S_N", "note": "HSE06's gap is 5.67 eV.", "HSE06": 1.84, "screened hybrid": 2.04, "r²SCAN+rVV10": 1.47, "rev-vdW-DF2": 1.63}], "agreement": {"margin": 0.1, "all methods": {"on_each_member's_sign": {"agree": 3, "disagree": 0}, "on_each_pair's_order": {"agree": 3, "disagree": 0}}, "screened hybrid against HSE06": {"on_each_member's_sign": {"agree": 3, "disagree": 0}, "on_each_pair's_order": {"agree": 3, "disagree": 0}, "mean_difference": 0.167, "mean_absolute_difference_as_percent_of_the_mean_size": 7.1, "mean_absolute_difference_in_changes_between_members_as_percent_of_their_mean_size": 8.8}, "r²SCAN+rVV10 against HSE06": {"on_each_member's_sign": {"agree": 3, "disagree": 0}, "on_each_pair's_order": {"agree": 3, "disagree": 0}, "mean_difference": -0.487, "mean_absolute_difference_as_percent_of_the_mean_size": 20.8, "mean_absolute_difference_in_changes_between_members_as_percent_of_their_mean_size": 30.8}, "rev-vdW-DF2 against HSE06": {"on_each_member's_sign": {"agree": 3, "disagree": 0}, "on_each_pair's_order": {"agree": 3, "disagree": 0}, "mean_difference": -0.327, "mean_absolute_difference_as_percent_of_the_mean_size": 14.0, "mean_absolute_difference_in_changes_between_members_as_percent_of_their_mean_size": 27.5}}}]}